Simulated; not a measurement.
{"material": "amorphous SiO₂/largely crystalline HfO₂ with an oxide layer of 75% U and 25% B", "family": "dipole layers between amorphous silica and largely crystalline hafnia", "design": {"dopant": "U", "codopant": "B", "share": 25}, "added_cations_1e14_per_cm2": {"B": 1.81, "U": 5.44}, "method": "Learned potentials made this structure. NEP89 quenched the two films, and PET-MAD relaxed them, and then, with every mass set to 25 u, melted the middle of the stack at 5000 K, held it at 3200 K for 4.5 ps, cooled it to 1400 K in 9 ps and then to 100 K, and relaxed it. r²SCAN at 500 eV (PAW, Γ point, dipole correction) then relaxed it for up to 12 steps, towards 0.12 eV/Å. Atoms tagged 0 stayed where the potentials put them, and those tagged 2 moved as one body. The undoped stacks' and crystalline oxides' values were calculated beforehand in the DFT code, with the same PAW files. A threshold shift is the vacuum step of a blank, which is the same stack with a layer of HfO₂, less this stack's.", "check_against_measurements": "This method missed its check: for six elements, differences between mean shifts were 0.32 V off, where 0.25 was allowed and predicting no change gives 0.44. That supports a large change's direction, and not its size. The other quantities are unchecked. No measured shift was compared for B. No measured shift was compared for U.", "limits": "There is no silicon channel, gate metal or fixed charge, and the layer was put at the interface by hand. The potentials have no explicit long-range electrostatics. PET-MAD's energies favour large dipoles more than r²SCAN's do, so it probably exaggerates differences between layers. The slab's free faces can set its gap. The melt's height is fixed by an assumed volume for each oxide, which the added thickness mostly repeats.", "note": "This is one small glass. Its step scatters from glass to glass by 0.6 to 1.2 V, depending on the layer, so only the mean of many is a prediction. A state's shares are as the DFT code divides it among the atoms, and another division would give other shares.", "zero_of_the_shifts": "The blank only adds HfO₂ to HfO₂, which should shift nothing, yet its vacuum step lies 0.26 ± 0.05 V from that of the stack with no layer, for an unknown cause. So the zero of these shifts is unsure by about that much, and those from the blank were mostly more negative than the measured ones.", "threshold_shift_of_all_cells_V": {"mean": -0.336, "standard_error": 0.064, "cells": 117, "mean_from_the_stack_with_no_layer": -0.076}, "r2SCAN": {"vacuum_step_hafnia_less_silica_eV": -1.108, "slab_gap_eV": 1.375, "highest_filled_state_shares": {"O": 0.81, "Si": 0.0, "Hf": 0.02, "B": 0.0, "U": 0.17}, "lowest_empty_state_shares": {"O": 0.11, "Si": 0.0, "Hf": 0.0, "B": 0.0, "U": 0.89}, "threshold_shift_V": 0.192, "largest_force_left_eV_per_angstrom": 0.098, "dopants": {"B": {"effective_coordination_number": 2.94, "oxygen_bond_angstrom": 1.362, "share_of_its_oxygens_on_Si": 0.33, "share_of_its_oxygens_on_Hf": 0.33}, "U": {"effective_coordination_number": 4.25, "oxygen_bond_angstrom": 1.996, "share_of_its_oxygens_on_Si": 0.0, "share_of_its_oxygens_on_Hf": 0.52}}, "Si_O_Si_bridges": 47, "oxygens_on_one_Si": 2, "O_O_bonds": 0}, "structure_from_the_learned_potentials": {"cell_angstrom": [10.5, 10.5, 31.0], "elements": "O O O O O O O O O O Si O O Si O Si O Si Si Si O O Si O Si Si O O O O O O O O O Si Si Si Si O O O O Si Si Si Si O O O O O O Si O Si Si Si O Si Si O O O Si O O O O O O O O O Hf O O Hf O O O O Hf Hf O Hf Hf O O O O O O O Hf Hf Hf O O O Hf O O O O Hf O O O O O Hf Hf O O O O Hf O O O Hf Hf O O Hf Hf O O O Hf O Hf O O Hf Hf O Hf O Hf O O O O O O O B O O U U O O U U O B O O U O O O O O O O O U O O", "tags": "11111101011001100110110011000111111010000000110010101101010001010100000021221212222211112112111112211221111222121222221121212211222221111121221111111111111111111111111111111", "positions_angstrom": [[3.999, 5.668, 10.702], [9.444, 1.321, 17.557], [3.057, 2.792, 21.62], [1.498, 0.312, 10.051], [10.044, 4.89, 11.424], [2.241, 1.818, 13.534], [4.453, 9.65, 7.149], [0.551, 2.102, 11.52], [8.537, 1.467, 6.7], [8.521, 6.934, 11.317], [3.539, 5.367, 12.239], [7.376, 3.233, 5.387], [0.946, 4.693, 7.389], [3.595, 2.342, 12.726], [5.742, 0.056, 10.917], [6.876, 3.673, 9.311], [5.668, 2.308, 6.912], [5.802, 0.194, 12.53], [1.742, 1.869, 10.465], [7.638, 4.477, 6.428], [7.589, 4.663, 10.369], [6.961, 2.123, 9.814], [7.037, 1.801, 6.172], [3.736, 7.984, 9.208], [0.636, 1.975, 13.128], [10.444, 10.294, 9.882], [4.227, 7.091, 6.801], [0.634, 2.072, 6.981], [2.06, 8.692, 7.282], [8.122, 10.471, 19.889], [4.0, 3.943, 12.909], [4.148, 6.662, 13.134], [9.523, 10.206, 11.193], [0.238, 3.474, 13.582], [3.499, 1.444, 17.997], [10.15, 5.696, 7.413], [8.229, 7.358, 12.892], [1.544, 3.213, 7.718], [5.978, 0.838, 9.56], [6.539, 0.26, 5.796], [0.088, 8.867, 9.115], [5.784, 6.479, 8.778], [7.687, 3.846, 7.926], [4.573, 2.698, 8.038], [5.235, 7.86, 12.669], [4.719, 6.913, 9.921], [0.469, 8.68, 7.533], [9.09, 5.178, 6.288], [5.427, 7.748, 11.078], [5.279, 3.87, 8.953], [4.931, 9.404, 13.074], [10.352, 9.984, 6.757], [3.166, 2.157, 11.164], [8.989, 10.283, 12.73], [9.738, 0.863, 8.887], [0.459, 4.884, 12.773], [5.798, 6.813, 7.17], [8.944, 5.592, 10.461], [4.536, 1.378, 8.994], [9.944, 0.983, 7.287], [3.575, 8.362, 7.619], [6.688, 7.633, 13.239], [6.461, 5.6, 6.342], [10.056, 6.538, 18.233], [6.073, 9.755, 7.012], [4.945, 1.493, 12.993], [9.519, 5.755, 8.906], [6.605, 8.215, 6.86], [3.15, 3.108, 7.378], [6.627, 10.364, 8.428], [1.504, 2.949, 9.306], [10.481, 7.232, 7.016], [4.751, 1.442, 23.795], [7.432, 0.206, 15.725], [1.249, 8.163, 25.185], [1.246, 9.417, 23.602], [8.196, 8.015, 16.533], [6.498, 5.578, 24.084], [8.116, 2.549, 19.882], [1.251, 6.691, 23.797], [6.497, 4.203, 25.555], [8.245, 9.419, 23.602], [9.998, 5.58, 24.085], [4.751, 2.911, 25.186], [4.843, 7.92, 19.75], [1.306, 4.022, 21.461], [8.275, 3.859, 21.477], [5.07, 2.17, 15.671], [8.248, 6.694, 23.795], [8.287, 7.765, 20.07], [1.552, 2.885, 19.622], [1.252, 4.165, 23.605], [6.536, 5.325, 21.91], [6.459, 0.063, 21.927], [3.11, 6.573, 20.17], [1.139, 9.432, 21.476], [4.738, 9.143, 21.518], [3.0, 1.764, 25.612], [2.998, 4.204, 25.563], [1.94, 5.267, 12.248], [6.612, 1.265, 20.224], [9.994, 1.765, 25.612], [3.001, 7.015, 25.613], [4.881, 2.662, 19.767], [3.975, 4.357, 17.119], [8.662, 4.98, 17.678], [6.496, 2.777, 21.738], [6.498, 9.455, 25.56], [8.249, 1.446, 23.786], [4.749, 6.693, 23.793], [2.967, 0.1, 21.888], [9.996, 0.329, 24.086], [4.833, 3.978, 21.482], [6.497, 7.012, 25.612], [9.999, 7.014, 25.611], [4.755, 9.418, 23.6], [4.746, 4.166, 23.604], [2.998, 0.329, 24.085], [2.102, 6.064, 15.783], [8.269, 5.254, 19.973], [1.248, 1.441, 23.802], [6.572, 6.621, 20.234], [4.75, 8.163, 25.184], [9.966, 0.018, 22.012], [2.999, 9.456, 25.554], [8.249, 2.913, 25.181], [10.042, 2.055, 19.37], [1.324, 5.542, 20.148], [8.249, 4.171, 23.599], [6.503, 1.762, 25.609], [8.248, 8.163, 25.186], [9.997, 4.206, 25.556], [6.501, 0.326, 24.084], [10.115, 2.858, 21.362], [5.63, 6.128, 15.82], [9.971, 6.586, 20.338], [8.306, 9.248, 21.469], [6.445, 8.041, 21.715], [1.249, 2.914, 25.189], [4.705, 10.472, 19.934], [3.0, 5.576, 24.089], [9.994, 9.456, 25.557], [7.073, 6.5, 18.074], [2.954, 8.078, 21.521], [9.95, 3.744, 18.418], [0.828, 8.462, 15.967], [2.647, 9.607, 18.172], [1.128, 8.036, 19.694], [9.482, 5.767, 14.654], [10.118, 8.058, 21.721], [4.272, 8.486, 16.248], [3.869, 6.132, 16.024], [8.502, 10.156, 17.053], [10.053, 0.791, 13.533], [3.006, 6.938, 18.101], [4.533, 9.383, 17.931], [5.274, 2.73, 17.402], [9.046, 8.736, 13.249], [7.262, 7.67, 17.421], [9.374, 5.225, 15.862], [4.804, 5.392, 20.004], [1.032, 7.978, 17.687], [3.094, 5.313, 21.946], [6.258, 0.971, 18.121], [9.889, 9.376, 18.129], [9.98, 5.294, 21.966], [7.416, 0.263, 12.856], [6.986, 3.788, 17.489], [1.112, 0.427, 19.976], [8.387, 6.139, 13.932], [2.962, 1.452, 19.947], [0.158, 5.954, 13.932], [6.492, 8.799, 17.847]]}, "structure_after_r2SCAN": {"cell_angstrom": [10.5, 10.5, 31.0], "elements": "O O O O O O O O O O Si O O Si O Si O Si Si Si O O Si O Si Si O O O O O O O O O Si Si Si Si O O O O Si Si Si Si O O O O O O Si O Si Si Si O Si Si O O O Si O O O O O O O O O Hf O O Hf O O O O Hf Hf O Hf Hf O O O O O O O Hf Hf Hf O O O Hf O O O O Hf O O O O O Hf Hf O O O O Hf O O O Hf Hf O O Hf Hf O O O Hf O Hf O O Hf Hf O Hf O Hf O O O O O O O B O O U U O O U U O B O O U O O O O O O O O U O O", "tags": "11111101011001100110110011000111111010000000110010101101010001010100000021221212222211112112111112211221111222121222221121212211222221111121221111111111111111111111111111111", "positions_angstrom": [[4.078, 5.676, 10.704], [10.495, 1.466, 17.715], [3.923, 3.112, 21.724], [1.494, 0.323, 10.066], [10.102, 4.905, 11.417], [2.278, 1.88, 13.546], [4.453, 9.65, 7.149], [0.595, 2.168, 11.533], [8.537, 1.467, 6.7], [8.578, 6.918, 11.338], [3.637, 5.333, 12.23], [7.376, 3.233, 5.387], [0.946, 4.693, 7.389], [3.639, 2.333, 12.716], [5.771, 0.071, 10.938], [6.876, 3.673, 9.311], [5.668, 2.308, 6.912], [5.856, 0.189, 12.549], [1.762, 1.878, 10.469], [7.638, 4.477, 6.428], [7.613, 4.655, 10.372], [6.961, 2.123, 9.808], [7.037, 1.801, 6.172], [3.736, 7.984, 9.208], [0.672, 2.03, 13.137], [10.446, 10.297, 9.881], [4.227, 7.091, 6.801], [0.634, 2.072, 6.981], [2.06, 8.692, 7.282], [8.858, 10.696, 19.878], [4.127, 3.911, 12.873], [4.256, 6.625, 13.134], [9.532, 10.23, 11.197], [0.265, 3.531, 13.594], [4.296, 1.631, 18.117], [10.15, 5.696, 7.413], [8.332, 7.354, 12.912], [1.544, 3.213, 7.718], [5.978, 0.838, 9.56], [6.539, 0.26, 5.796], [0.088, 8.867, 9.115], [5.784, 6.479, 8.778], [7.687, 3.846, 7.926], [4.573, 2.698, 8.038], [5.342, 7.816, 12.646], [4.744, 6.937, 9.92], [0.469, 8.68, 7.533], [9.09, 5.178, 6.288], [5.482, 7.784, 11.054], [5.279, 3.87, 8.953], [5.083, 9.348, 13.116], [10.352, 9.984, 6.757], [3.199, 2.135, 11.162], [9.029, 10.323, 12.744], [9.738, 0.863, 8.887], [0.559, 4.9, 12.733], [5.798, 6.813, 7.17], [8.974, 5.581, 10.465], [4.536, 1.378, 8.994], [9.944, 0.983, 7.287], [3.575, 8.362, 7.619], [6.76, 7.447, 13.23], [6.461, 5.6, 6.342], [10.925, 6.778, 18.299], [6.073, 9.755, 7.012], [4.948, 1.442, 13.043], [9.519, 5.755, 8.906], [6.605, 8.215, 6.86], [3.15, 3.108, 7.378], [6.627, 10.364, 8.428], [1.504, 2.949, 9.306], [10.481, 7.232, 7.016], [5.606, 1.776, 23.861], [8.544, 0.536, 15.881], [2.103, 8.497, 25.251], [2.101, 9.751, 23.667], [9.072, 8.262, 16.62], [7.352, 5.912, 24.15], [9.024, 2.792, 19.997], [2.106, 7.025, 23.863], [7.352, 4.538, 25.62], [9.1, 9.753, 23.668], [10.853, 5.914, 24.15], [5.605, 3.245, 25.252], [5.641, 8.273, 19.765], [2.159, 4.339, 21.563], [9.131, 4.164, 21.556], [5.795, 2.074, 15.821], [9.103, 7.028, 23.86], [9.123, 8.035, 20.178], [2.437, 3.205, 19.717], [2.106, 4.5, 23.671], [7.392, 5.647, 21.966], [7.328, 0.396, 21.984], [3.886, 6.915, 20.265], [1.97, 9.709, 21.531], [5.589, 9.464, 21.593], [3.855, 2.098, 25.678], [3.853, 4.539, 25.629], [2.049, 5.159, 12.171], [7.442, 1.6, 20.284], [10.848, 2.099, 25.678], [3.855, 7.349, 25.678], [5.696, 2.983, 19.811], [4.638, 4.494, 16.878], [9.421, 5.215, 17.818], [7.329, 3.11, 21.778], [7.352, 9.789, 25.626], [9.104, 1.781, 23.852], [5.603, 7.028, 23.859], [3.82, 0.433, 21.933], [10.851, 0.663, 24.151], [5.686, 4.33, 21.545], [7.352, 7.346, 25.677], [10.853, 7.349, 25.676], [5.609, 9.752, 23.666], [5.6, 4.5, 23.669], [3.853, 0.663, 24.15], [2.616, 6.696, 15.952], [9.11, 5.529, 20.024], [2.102, 1.776, 23.867], [7.393, 6.929, 20.29], [5.605, 8.497, 25.25], [10.8, 0.337, 22.033], [3.853, 9.79, 25.619], [9.103, 3.247, 25.247], [10.959, 2.374, 19.46], [2.155, 5.796, 20.225], [9.103, 4.505, 23.665], [7.358, 2.096, 25.675], [9.102, 8.497, 25.252], [10.852, 4.54, 25.622], [7.355, 0.66, 24.15], [10.989, 3.19, 21.45], [6.202, 6.386, 15.979], [10.834, 6.91, 20.43], [9.135, 9.557, 21.532], [7.261, 8.35, 21.766], [2.103, 3.249, 25.255], [5.587, 10.8, 20.013], [3.854, 5.911, 24.155], [10.848, 9.79, 25.623], [7.874, 6.786, 18.147], [3.825, 8.409, 21.647], [10.796, 4.0, 18.427], [1.498, 9.271, 16.229], [3.493, 9.766, 18.386], [2.017, 8.251, 19.858], [9.822, 5.944, 14.68], [10.944, 8.373, 21.824], [4.92, 8.766, 16.407], [4.44, 6.432, 16.128], [9.355, 10.389, 17.342], [10.117, 0.824, 13.504], [3.758, 7.082, 18.167], [5.352, 9.737, 18.015], [6.033, 2.969, 17.39], [9.068, 8.773, 13.241], [8.075, 7.919, 17.438], [9.847, 5.499, 15.935], [5.622, 5.731, 20.072], [1.783, 8.233, 17.699], [3.94, 5.646, 22.013], [7.086, 1.279, 18.157], [10.698, 9.459, 18.454], [10.816, 5.62, 22.035], [7.458, 0.303, 12.893], [7.716, 4.05, 17.654], [1.982, 0.741, 20.05], [8.659, 6.246, 14.035], [3.816, 1.763, 20.084], [0.436, 6.046, 13.86], [7.277, 9.058, 17.787]]}, "run_times": ["melt and quench of 2 cells with the learned potential PET-MAD, 64 runs (173 atoms): 2,401 to 6,276 s each on 4 vCPUs (AMD EPYC, Intel Xeon).", "r²SCAN relaxation, 126 runs (173 atoms): 574 to 7,458 s each on 16 vCPUs (AMD EPYC, Intel Xeon).", "HSE06 single point, 4 runs (173 atoms): 693 to 2,666 s each on 16 vCPUs (AMD EPYC, Intel Xeon)."]}